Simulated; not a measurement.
{"series": "Ions by the loss of Cl from GeCl₄₋ₙ(NMe2)ₙ, in the gas", "what_changes": "the number of Cl ligands that NMe2 replaces, n", "about": "These values are gathered from the members' own records, and the series may have further members that aren't given here. A pair of members is compared in the methods that have both. The methods disagree on it if two put it in opposite orders, each by more than any stated margin, and it's otherwise too close to tell if one is within that margin. Signs are counted likewise. A percentage is null where the mean size is within the margin. Agreement between methods doesn't show that they're right.", "quantities": [{"quantity": "the threshold at 0 K of dissociative attachment, with the electron on what is lost, in eV", "methods_and_checks": ["A threshold is the least energy that an electron has to bring for the parts at rest, with no barrier or resonance calculated, and a negative one means that the step gives out energy. Single points in PySCF, in a triple-zeta basis with diffuse functions (quadruple zeta for CCSD(T)), on ωB97X-D3(BJ) structures, with a shared spin–orbit shift and, unless the value is vertical, zero-point energy. A member may never have been made. Each ion has the lowest form that any start reached. Other isomers weren't searched for, and may lie lower. Thresholds of attachment aren't checked against measurements."], "members": [{"member": "e⁻ + GeCl4 → GeCl3 + Cl⁻", "ωB97M-V": 0.18, "PBE0-D3(BJ)": 0.19, "r²SCAN-D4": 0.11, "B2GP-PLYP-D3(BJ)": 0.25, "CCSD(T)": 0.31}, {"member": "e⁻ + GeCl3(NMe2) → GeCl2(NMe2) + Cl⁻", "ωB97M-V": 0.2, "PBE0-D3(BJ)": 0.16, "r²SCAN-D4": 0.04, "B2GP-PLYP-D3(BJ)": 0.24, "CCSD(T)": 0.32}, {"member": "e⁻ + GeCl2(NMe2)2 → GeCl(NMe2)2 + Cl⁻", "ωB97M-V": 0.5, "PBE0-D3(BJ)": 0.47, "r²SCAN-D4": 0.34, "B2GP-PLYP-D3(BJ)": 0.54}], "agreement": {"margin": 0.05, "all methods": {"on_each_member's_sign": {"agree": 2, "disagree": 0, "too_close_to_tell": 1}, "on_each_pair's_order": {"agree": 2, "disagree": 0, "too_close_to_tell": 1}}, "PBE0-D3(BJ) against ωB97M-V": {"on_each_member's_sign": {"agree": 3, "disagree": 0}, "on_each_pair's_order": {"agree": 2, "disagree": 0, "too_close_to_tell": 1}, "mean_difference": -0.02, "mean_absolute_difference_as_percent_of_the_mean_size": 9.1, "mean_absolute_difference_in_changes_between_members_as_percent_of_their_mean_size": 15.6}, "r²SCAN-D4 against ωB97M-V": {"on_each_member's_sign": {"agree": 2, "disagree": 0, "too_close_to_tell": 1}, "on_each_pair's_order": {"agree": 2, "disagree": 0, "too_close_to_tell": 1}, "mean_difference": -0.13, "mean_absolute_difference_as_percent_of_the_mean_size": 44.3, "mean_absolute_difference_in_changes_between_members_as_percent_of_their_mean_size": 28.1}, "B2GP-PLYP-D3(BJ) against ωB97M-V": {"on_each_member's_sign": {"agree": 3, "disagree": 0}, "on_each_pair's_order": {"agree": 2, "disagree": 0, "too_close_to_tell": 1}, "mean_difference": 0.05, "mean_absolute_difference_as_percent_of_the_mean_size": 17.0, "mean_absolute_difference_in_changes_between_members_as_percent_of_their_mean_size": 9.4}, "CCSD(T) against ωB97M-V": {"on_each_member's_sign": {"agree": 2, "disagree": 0}, "on_each_pair's_order": {"agree": 0, "disagree": 0, "too_close_to_tell": 1}, "mean_difference": 0.125, "mean_absolute_difference_as_percent_of_the_mean_size": 65.8, "mean_absolute_difference_in_changes_between_members_as_percent_of_their_mean_size": null}}}, {"quantity": "the threshold at 0 K of dissociative ionisation, in eV", "methods_and_checks": ["A threshold is the least energy that an electron has to bring for the parts at rest, with no barrier or resonance calculated, and a negative one means that the step gives out energy. Single points in PySCF, in a triple-zeta basis with diffuse functions (quadruple zeta for CCSD(T)), on ωB97X-D3(BJ) structures, with a shared spin–orbit shift and, unless the value is vertical, zero-point energy. A member may never have been made. Each ion has the lowest form that any start reached. Other isomers weren't searched for, and may lie lower. The check that follows covers only the members that are marked as within it. On 16 measured thresholds of dissociative ionisation (of halomethanes, three hydrides and three carbonyls), ωB97M-V is off by a mean of 0.25 eV (2.1%), which passes the limit of 3% that was set beforehand, as do its trends."], "members": [{"member": "e⁻ + GeCl4 → GeCl3⁺ + Cl + 2 e⁻", "ωB97M-V": 12.26, "PBE0-D3(BJ)": 12.24, "r²SCAN-D4": 12.28, "B2GP-PLYP-D3(BJ)": 12.22, "CCSD(T)": 12.27}, {"member": "e⁻ + GeCl3(NMe2) → GeCl2(NMe2)⁺ + Cl + 2 e⁻", "note": "In ωB97M-V the form found of GeCl2(NMe2)⁺ lies 0.46 eV above GeCl2 and NMe2⁺ (rearranged), so it's at best metastable, and a loose complex of those would be lower.", "ωB97M-V": 11.15, "PBE0-D3(BJ)": 11.1, "r²SCAN-D4": 11.12, "B2GP-PLYP-D3(BJ)": 11.05, "CCSD(T)": 11.11}, {"member": "e⁻ + GeCl2(NMe2)2 → GeCl(NMe2)2⁺ + Cl + 2 e⁻", "ωB97M-V": 10.52, "PBE0-D3(BJ)": 10.46, "r²SCAN-D4": 10.48, "B2GP-PLYP-D3(BJ)": 10.41}], "agreement": {"margin": 0.05, "all methods": {"on_each_member's_sign": {"agree": 3, "disagree": 0}, "on_each_pair's_order": {"agree": 3, "disagree": 0}}, "PBE0-D3(BJ) against ωB97M-V": {"on_each_member's_sign": {"agree": 3, "disagree": 0}, "on_each_pair's_order": {"agree": 3, "disagree": 0}, "mean_difference": -0.0433, "mean_absolute_difference_as_percent_of_the_mean_size": 0.4, "mean_absolute_difference_in_changes_between_members_as_percent_of_their_mean_size": 2.3}, "r²SCAN-D4 against ωB97M-V": {"on_each_member's_sign": {"agree": 3, "disagree": 0}, "on_each_pair's_order": {"agree": 3, "disagree": 0}, "mean_difference": -0.0167, "mean_absolute_difference_as_percent_of_the_mean_size": 0.3, "mean_absolute_difference_in_changes_between_members_as_percent_of_their_mean_size": 3.4}, "B2GP-PLYP-D3(BJ) against ωB97M-V": {"on_each_member's_sign": {"agree": 3, "disagree": 0}, "on_each_pair's_order": {"agree": 3, "disagree": 0}, "mean_difference": -0.0833, "mean_absolute_difference_as_percent_of_the_mean_size": 0.7, "mean_absolute_difference_in_changes_between_members_as_percent_of_their_mean_size": 4.0}, "CCSD(T) against ωB97M-V": {"on_each_member's_sign": {"agree": 2, "disagree": 0}, "on_each_pair's_order": {"agree": 1, "disagree": 0}, "mean_difference": -0.015, "mean_absolute_difference_as_percent_of_the_mean_size": 0.2, "mean_absolute_difference_in_changes_between_members_as_percent_of_their_mean_size": 4.5}}}, {"quantity": "the threshold at 0 K of dissociative attachment, with the electron on what remains, in eV", "methods_and_checks": ["A threshold is the least energy that an electron has to bring for the parts at rest, with no barrier or resonance calculated, and a negative one means that the step gives out energy. Single points in PySCF, in a triple-zeta basis with diffuse functions (quadruple zeta for CCSD(T)), on ωB97X-D3(BJ) structures, with a shared spin–orbit shift and, unless the value is vertical, zero-point energy. A member may never have been made. Each ion has the lowest form that any start reached. Other isomers weren't searched for, and may lie lower. Thresholds of attachment aren't checked against measurements."], "members": [{"member": "e⁻ + GeCl4 → GeCl3⁻ + Cl", "ωB97M-V": -0.1, "PBE0-D3(BJ)": -0.03, "r²SCAN-D4": -0.03, "B2GP-PLYP-D3(BJ)": -0.05, "CCSD(T)": -0.01}, {"member": "e⁻ + GeCl3(NMe2) → GeCl2(NMe2)⁻ + Cl", "ωB97M-V": 0.68, "PBE0-D3(BJ)": 0.79, "r²SCAN-D4": 0.77, "B2GP-PLYP-D3(BJ)": 0.76, "CCSD(T)": 0.77}, {"member": "e⁻ + GeCl2(NMe2)2 → GeCl(NMe2)2⁻ + Cl", "ωB97M-V": 1.59, "PBE0-D3(BJ)": 1.68, "r²SCAN-D4": 1.62, "B2GP-PLYP-D3(BJ)": 1.67}], "agreement": {"margin": 0.05, "all methods": {"on_each_member's_sign": {"agree": 2, "disagree": 0, "too_close_to_tell": 1}, "on_each_pair's_order": {"agree": 3, "disagree": 0}}, "PBE0-D3(BJ) against ωB97M-V": {"on_each_member's_sign": {"agree": 2, "disagree": 0, "too_close_to_tell": 1}, "on_each_pair's_order": {"agree": 3, "disagree": 0}, "mean_difference": 0.09, "mean_absolute_difference_as_percent_of_the_mean_size": 11.4, "mean_absolute_difference_in_changes_between_members_as_percent_of_their_mean_size": 2.4}, "r²SCAN-D4 against ωB97M-V": {"on_each_member's_sign": {"agree": 2, "disagree": 0, "too_close_to_tell": 1}, "on_each_pair's_order": {"agree": 3, "disagree": 0}, "mean_difference": 0.0633, "mean_absolute_difference_as_percent_of_the_mean_size": 8.0, "mean_absolute_difference_in_changes_between_members_as_percent_of_their_mean_size": 3.6}, "B2GP-PLYP-D3(BJ) against ωB97M-V": {"on_each_member's_sign": {"agree": 2, "disagree": 0, "too_close_to_tell": 1}, "on_each_pair's_order": {"agree": 3, "disagree": 0}, "mean_difference": 0.07, "mean_absolute_difference_as_percent_of_the_mean_size": 8.9, "mean_absolute_difference_in_changes_between_members_as_percent_of_their_mean_size": 1.8}, "CCSD(T) against ωB97M-V": {"on_each_member's_sign": {"agree": 1, "disagree": 0, "too_close_to_tell": 1}, "on_each_pair's_order": {"agree": 1, "disagree": 0}, "mean_difference": 0.09, "mean_absolute_difference_as_percent_of_the_mean_size": 23.1, "mean_absolute_difference_in_changes_between_members_as_percent_of_their_mean_size": 0.0}}}]}